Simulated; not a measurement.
{"formula": "Ba2CaSe3", "space_group": "Fddd", "property": "orbital make-up of the electronic states", "method": {"name": "r²SCAN+rVV10, with Löwdin's projections of the states", "program": "our DFT code", "known_error": "In our tests on 61 crystals, our DFT code and VASP agreed within 0.05 eV on a centre and 1 point on a share nine times in ten, but another choice of orbitals often changes a share by 10 to 60% of itself, and typically moves a centre by 0.1 eV, or by 0.3 for an early metal's d and 0.7 for a metal's p."}, "notes": ["Our DFT code projects the states on free atoms' orbitals, made orthogonal by Löwdin's method, and our own script averages over energy, so counts and shares are approximate.", "A shell's centre is the mean energy of the middle 80% of its filled states, over all its element's atoms, and its marks are the means around their 10% and 90% points. Its count includes its share of the bonds, so a formally empty shell has one too.", "Energies are from the valence-band top, and states are counted down to −17 eV. A shell may have gaps between its marks, so its centre is a mean and needn't be a level. Weight in a distant band can pull a mark far out, and the centre too.", "The shares of the highest filled and the lowest empty state are means over any states that are degenerate with them. Those within 0.3 eV can differ, since a flatter band nearby can outweigh that state.", "The rest of the states lies in shells that aren't named, such as most elements' outer s, or in no orbital, as between the atoms. Most metals' empty p shells aren't projected on, so their neighbours' counts and shares take in part of that weight.", "The empty d shells of Ba and Ca are projected on for the shares, and not for the counts.", "The d shells of Ba and Ca are wide enough to take in part of the neighbours' states, so their weight in the filled states can be too high.", "These states are calculated without spin–orbit coupling, which would split Ba 5p and Se 4p.", "The remaining notes are on the crystal's structure and ground state.", "The gap in r²SCAN+rVV10 is typically 20 to 30% too narrow, by our tests."], "structure": {"origin_choice": 2, "cell": {"a": 9.023, "b": 12.786, "c": 27.056}, "sites": [["Ba", "16g", 0.125, 0.125, 0.0428], ["Ba", "16g", 0.125, 0.125, 0.3737], ["Ca", "16g", 0.125, 0.125, 0.5413], ["Se", "16e", 0.3957, 0.125, 0.125], ["Se", "32h", 0.115, 0.3658, 0.7123]], "relaxed_in": "r²SCAN+rVV10", "starting_structure": "a calculated one from the Alexandria database"}, "values": {"filled_shells": {"Ba 5p": {"electrons_per_atom": 6.0, "centre_eV": -11.97, "lower_mark_eV": -12.6, "upper_mark_eV": -10.7}, "Se 4p": {"electrons_per_atom": 5.4, "centre_eV": -1.05, "lower_mark_eV": -1.9, "upper_mark_eV": -0.4}}, "shares_within_0.3_eV_of_the_valence_band_top_percent": {"Se 4p": 91, "Ba 5d": 4, "Ca 3d": 1, "the rest": 3}, "shares_within_0.3_eV_of_the_conduction_band_bottom_percent": {"Ba 5d": 77, "Ca 3d": 18, "Se 4p": 3, "the rest": 3}, "shares_of_the_highest_filled_state_percent": {"Se 4p": 97, "the rest": 3}, "shares_of_the_lowest_empty_state_percent": {"Ba 5d": 79, "Ca 3d": 18, "Se 4p": 1, "the rest": 2}}, "ground_state": {"method": "r²SCAN+rVV10", "program": "our DFT code", "energy_above_hull_meV_per_atom": 45, "magnetic_order": "none"}, "notes_on_the_results": {"notes": ["The highest energy at which Ba 5p holds most of the states is −11.75 eV, and the next band begins 0.30 eV above that."]}, "run_times": {"this_property": ["Our DFT code, r²SCAN+rVV10 single point with density of states, 2 runs (24 atoms, 4×4×4 k-mesh, 8×8×8 k-mesh for the density of states): 68 s to 3.5 min each on 16 vCPUs.", "Of these, the runs added for the analysis of the shells (methods run: r²SCAN+rVV10) used 55 vCPU-minutes.", "Of these, the runs added for the analysis of the band edges (methods run: r²SCAN+rVV10) used 18 vCPU-minutes.", "A calculation may also rest on runs that weren't added for it."]}}